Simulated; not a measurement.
{"formula": "Al4C3", "space_group": "R-3m", "property": "point defect", "of": {"defect": "N on C's site", "site": ["C", "6c", 0, 0, 0.2168]}, "method": {"name": "HSE06 supercell at one k-point, with the atoms held where r²SCAN left them after a search in PBEsol, and corrected for its size", "program": "VASP 6.6.1, with our DFT code for the band gap and the permittivities, and pydefect 0.10.1 for the correction", "known_error": "Twenty donors' levels were 0.13 eV from measured ones on average, but the eight deeper than 0.1 eV were 0.3 off and the worst 1.2."}, "notes": ["A DX centre isn't ruled out, since the search has missed that deep state of charge −1 in other such donors. Only the nearest neighbours are listed, so longer bonds may be left out.", "A shallow level's depth isn't the hybrid's own, since the model takes its mass and permittivity from the study in r²SCAN.", "The remaining notes are on the crystal's structure and ground state.", "The gap in r²SCAN is typically 20 to 30% too narrow, by our tests."], "caution": "Some of these results are doubtful; see the notes after them.", "values": {"host_band_gap_eV": 2.16, "stable_charges": [1, 0], "further_charges_may_be_stable": true, "transition_levels": [{"charges": "+1/0", "above_valence_band_eV": 2.14, "below_conduction_band_eV": 0.02, "kind": "shallow donor"}]}, "structure": {"cell": {"a": 3.337, "c": 24.948}, "sites": [["Al", "6c", 0, 0, 0.1301], ["Al", "6c", 0, 0, 0.2935], ["C", "3a", 0, 0, 0], ["C", "6c", 0, 0, 0.2168]], "relaxed_in": "r²SCAN", "starting_structure": "a measured one from the Crystallography Open Database"}, "ground_state": {"method": "r²SCAN", "program": "our DFT code", "energy_above_hull_meV_per_atom": 0, "magnetic_order": "none"}, "notes_on_the_results": {"notes": ["Charges from +1 to −1 were calculated, in a supercell of 63 atoms whose images lie 9.8 Å apart. There, at one k-point, VASP relaxed nine defect structures with PBEsol, and then, with r²SCAN, the best at each charge that the defect held. A relaxation stops, often at its first step in the second functional, once it is predicted to gain under 4 meV more in the first or 8 meV in the second, and that gain is counted. One that runs out of steps may have up to 50 meV left. The size correction (after Kumagai and Oba) uses a static permittivity of 15.3 to 17.1 by axis. Of two sites it is on the one that is lowest at a charge of +1, by 1.68 eV in PBEsol. Its other charges were started only there, and on another site its levels may differ.", "VASP then ran HSE06 on two of the defect's structures and on the perfect cell, with the atoms held. Those are the states that were stable in r²SCAN or might become so, and the hybrid hasn't tested any other charge. The valence-band top is the perfect cell's highest level, moved by r²SCAN's step from its k-point to the true top, and the gap of 2.2 eV is HSE06's by our DFT code.", "As the Fermi level rises through the gap, the defect's charge goes from +1 to 0. (+1/0) is shallow: no deeper state of its electron was found, and a hydrogen-like model with a calculated band mass of 0.36 free-electron masses binds it by roughly 0.019 eV. No negative state was found to be stable in the gap.", "Counting from the valence-band top, the study from r²SCAN's energies, in the same gap, has (+1/0) shallow, about 0.019 eV from its own band's edge by a hydrogen-like model.", "At a charge of +1, it has 4 Al at 1.88 to 1.95 Å, where C had 5 Al at 1.91 to 2.16 Å.", "In HSE06 some of the charge is in a band at a charge of 0, so that state is left out.", "These further numbers aren't settled. A state at a charge of 0 isn't counted, since some of the charge is in a band. If it is counted, then by HSE06's own states, at +1 and 0, (+1/0) lies 0.14 eV inside the conduction band. The energy of so spread an electron depends on the cell. At its one k-point, the perfect crystal's lowest empty level lies 0.54 eV above the conduction-band bottom, and the electron gains up to 0.18 eV by exchange with itself."]}, "run_times": {"this_property": ["Our DFT code, r²SCAN single point (7 atoms, 121 k-points): 3 s on 4 vCPUs (AMD EPYC).", "Our DFT code, HSE06 single point with band energies (7 atoms, 121 k-points, bands at 3 k-points): 17 s on 16 vCPUs (AMD EPYC).", "Our DFT code, r²SCAN single point with band energies (7 atoms, 432 k-points, bands at 4 k-points): 2 s on 4 vCPUs (AMD EPYC).", "Our DFT code, r²SCAN DFPT Γ-point phonons, permittivity and Born charges with their ground state (7 atoms, 256 k-points, 256-point k-mesh for the field's response in a reduced basis): 94 s on 16 vCPUs (Intel Xeon).", "pydefect, finite-size charge corrections, 9 runs: 2 to 4 s each on 4 vCPUs, summing to 22 s.", "Its runs, timed or not, include those on the perfect crystal, and the semilocal search for the defect's structures."]}}